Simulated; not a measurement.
{"series": "Exchange of X in BaX2 with H2O, in the gas", "what_changes": "the ligand X", "about": "These values are gathered from the members' own records, and the series may have further members that aren't given here. A pair of members is compared in the methods that have both. The methods disagree on it if two put it in opposite orders, each by more than any stated margin, and it's otherwise too close to tell if one is within that margin. Signs are counted likewise. A percentage is null where the mean size is within the margin. Agreement between methods doesn't show that they're right.", "quantities": [{"quantity": "the reaction's enthalpy at 298 K, in kJ/mol", "methods_and_checks": ["Single points, in Gaussian bases, on PBE0-D3(BJ) structures, with shared vibrational and spin–orbit terms. CCSD(T) is in a triple-zeta basis, with MP2's correction to quadruple zeta. A member may never have been made. The check that follows covers only the members that are marked as within it. On 30 measured exchange enthalpies (nearly all the mean, per ligand, of replacing all of a centre's halides, methyls or hydrides with HF or water), ωB97M-V is off by a mean of 5 kJ/mol (11%), and passes the marks that were set beforehand."], "members": [{"member": "BaCp2 (X = Cp)", "ωB97M-V": 65.6, "PBE0-D3(BJ)": 68.7, "r²SCAN-D4": 63.7, "ωB97M(2)": 69.5, "CCSD(T)": 66.7}, {"member": "Ba(acac)2 (X = acac, acetylacetonato)", "ωB97M-V": 105.9, "PBE0-D3(BJ)": 99.6, "r²SCAN-D4": 97.2, "ωB97M(2)": 105.8, "CCSD(T)": 107.7}, {"member": "Ba(hfac)2 (X = hfac, hexafluoroacetylacetonato)", "ωB97M-V": 134.8, "PBE0-D3(BJ)": 129.0, "r²SCAN-D4": 128.4, "ωB97M(2)": 134.6}, {"member": "Ba(Me-amd)2 (X = Me-amd, N,N'-dimethylacetamidinato)", "ωB97M-V": 11.6, "PBE0-D3(BJ)": 11.5, "r²SCAN-D4": 7.3, "ωB97M(2)": 14.1, "CCSD(T)": 19.7}, {"member": "Ba(iPr-amd)2 (X = iPr-amd, N,N'-diisopropylacetamidinato)", "ωB97M-V": 23.7, "PBE0-D3(BJ)": 22.3, "r²SCAN-D4": 17.5, "ωB97M(2)": 25.3}, {"member": "Ba(dmap)2 (X = dmap, 1-dimethylamino-2-propoxo)", "ωB97M-V": 41.1, "PBE0-D3(BJ)": 40.2, "r²SCAN-D4": 40.0, "ωB97M(2)": 42.1, "CCSD(T)": 44.7}], "agreement": {"margin": 4.0, "all methods": {"on_each_member's_sign": {"agree": 6, "disagree": 0}, "on_each_pair's_order": {"agree": 15, "disagree": 0}}, "PBE0-D3(BJ) against ωB97M-V": {"on_each_member's_sign": {"agree": 6, "disagree": 0}, "on_each_pair's_order": {"agree": 15, "disagree": 0}, "mean_difference": -1.9, "mean_absolute_difference_as_percent_of_the_mean_size": 4.6, "mean_absolute_difference_in_changes_between_members_as_percent_of_their_mean_size": 7.3}, "r²SCAN-D4 against ωB97M-V": {"on_each_member's_sign": {"agree": 6, "disagree": 0}, "on_each_pair's_order": {"agree": 15, "disagree": 0}, "mean_difference": -4.77, "mean_absolute_difference_as_percent_of_the_mean_size": 7.5, "mean_absolute_difference_in_changes_between_members_as_percent_of_their_mean_size": 6.0}, "ωB97M(2) against ωB97M-V": {"on_each_member's_sign": {"agree": 6, "disagree": 0}, "on_each_pair's_order": {"agree": 15, "disagree": 0}, "mean_difference": 1.45, "mean_absolute_difference_as_percent_of_the_mean_size": 2.4, "mean_absolute_difference_in_changes_between_members_as_percent_of_their_mean_size": 3.3}, "CCSD(T) against ωB97M-V": {"on_each_member's_sign": {"agree": 4, "disagree": 0}, "on_each_pair's_order": {"agree": 6, "disagree": 0}, "mean_difference": 3.65, "mean_absolute_difference_as_percent_of_the_mean_size": 6.5, "mean_absolute_difference_in_changes_between_members_as_percent_of_their_mean_size": 7.4}}}, {"quantity": "the saddle point's enthalpy over the separate reactants at 298 K, in kJ/mol", "methods_and_checks": ["Single points, in Gaussian bases, on PBE0-D3(BJ) structures, with shared vibrational and spin–orbit terms. CCSD(T) is in a triple-zeta basis, with MP2's correction to quadruple zeta. A member may never have been made. The check that follows covers only the members that are marked as within it. A check on 9 measured activation energies (of β-hydride elimination from alkyls of B, Al and Ga, and of the decay of SiH4, Si2H6 and GeH4) missed its marks, as only 5 gave a saddle in PBE0. With ωB97M-V added for such saddles, 9 of the same cases give one, and ωB97M-V is off by a mean of 10 kJ/mol (6.3%), and most on Si2H6, whose saddle lies under its products. Its changes between like molecules are 83% off, and too few are clear for a verdict. Any complex of the two reactants isn't calculated here. Where a Lewis acid meets a base such as NH3 or H2O, the barrier from their complex can be higher by 100 kJ/mol or more."], "members": [{"member": "BaCp2 (X = Cp)", "note": "In enthalpy the saddle lies below the separate products, so parting those takes more than this barrier.", "ωB97M-V": 24.8, "PBE0-D3(BJ)": 20.1, "r²SCAN-D4": 6.5, "ωB97M(2)": 26.5, "CCSD(T)": 27.1}, {"member": "Ba(Me-amd)2 (X = Me-amd, N,N'-dimethylacetamidinato)", "note": "The saddle lies below the separate reactants, which first bind to each other. In enthalpy the saddle lies below the separate products, so parting those takes more than this barrier.", "ωB97M-V": -71.6, "PBE0-D3(BJ)": -77.4, "r²SCAN-D4": -82.9, "ωB97M(2)": -70.7, "CCSD(T)": -68.6}, {"member": "Ba(iPr-amd)2 (X = iPr-amd, N,N'-diisopropylacetamidinato)", "note": "The saddle lies below the separate reactants, which first bind to each other. In enthalpy the saddle lies below the separate products, so parting those takes more than this barrier.", "ωB97M-V": -70.9, "PBE0-D3(BJ)": -72.1, "r²SCAN-D4": -78.7, "ωB97M(2)": -68.6}, {"member": "Ba(dmap)2 (X = dmap, 1-dimethylamino-2-propoxo)", "note": "The saddle lies below the separate reactants, which first bind to each other. In enthalpy the saddle lies below the separate products, so parting those takes more than this barrier.", "ωB97M-V": -75.9, "PBE0-D3(BJ)": -74.4, "r²SCAN-D4": -77.2, "ωB97M(2)": -73.9, "CCSD(T)": -74.2}], "agreement": {"margin": 4.0, "all methods": {"on_each_member's_sign": {"agree": 4, "disagree": 0}, "on_each_pair's_order": {"agree": 3, "disagree": 1, "too_close_to_tell": 2}}, "PBE0-D3(BJ) against ωB97M-V": {"on_each_member's_sign": {"agree": 4, "disagree": 0}, "on_each_pair's_order": {"agree": 3, "disagree": 0, "too_close_to_tell": 3}, "mean_difference": -2.55, "mean_absolute_difference_as_percent_of_the_mean_size": 5.4, "mean_absolute_difference_in_changes_between_members_as_percent_of_their_mean_size": 8.4}, "r²SCAN-D4 against ωB97M-V": {"on_each_member's_sign": {"agree": 4, "disagree": 0}, "on_each_pair's_order": {"agree": 3, "disagree": 1, "too_close_to_tell": 2}, "mean_difference": -9.68, "mean_absolute_difference_as_percent_of_the_mean_size": 15.9, "mean_absolute_difference_in_changes_between_members_as_percent_of_their_mean_size": 18.0}, "ωB97M(2) against ωB97M-V": {"on_each_member's_sign": {"agree": 4, "disagree": 0}, "on_each_pair's_order": {"agree": 4, "disagree": 0, "too_close_to_tell": 2}, "mean_difference": 1.73, "mean_absolute_difference_as_percent_of_the_mean_size": 2.8, "mean_absolute_difference_in_changes_between_members_as_percent_of_their_mean_size": 1.5}, "CCSD(T) against ωB97M-V": {"on_each_member's_sign": {"agree": 3, "disagree": 0}, "on_each_pair's_order": {"agree": 3, "disagree": 0}, "mean_difference": 2.33, "mean_absolute_difference_as_percent_of_the_mean_size": 4.1, "mean_absolute_difference_in_changes_between_members_as_percent_of_their_mean_size": 1.3}}}]}